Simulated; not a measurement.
{"formula": "Pd2In3", "space_group": "P-3m1", "property": "vacancy", "of": {"defect": "Pd vacancy", "charge": 0}, "method": {"name": "r²SCAN supercell, relaxed in a fixed cell", "program": "dft", "known_error": "In 25 pure metals the vacancy's energy was 0.3 eV from the measured one on average and up to 1.1 eV off; no alloy or metallic compound was checked, and of magnetic compounds only two oxides, whose O vacancies were 0.3 and 0.9 eV too high."}, "notes": ["It is in a supercell of 50 atoms that repeats every 9.6 Å.", "In the compound the chemical potential of Pd is at most its element's, and wherever it is lower, the vacancy costs less by as much."], "structure": {"cell": {"a": 4.562, "c": 5.537}, "sites": [["Pd", "2d", "1/3", "2/3", 0.1493], ["In", "1a", 0, 0, 0], ["In", "2d", "1/3", "2/3", 0.6445]], "relaxed_in": "r²SCAN", "starting_structure": "a calculated one from the Materials Project"}, "values": {"formation_energy_with_its_atom_put_in_its_element_eV": 1.48, "the_same_with_no_atom_moved_eV": 1.6, "element_as": "fcc Pd (space group Fm-3m, ferromagnetic in r²SCAN, unlike the real metal; the moments lower it by about 10 meV per atom)", "change_of_net_moment_muB": 0.0}, "ground_state": {"method": "r²SCAN", "program": "dft", "energy_above_hull_meV_per_atom": 0, "magnetic_order": "none"}, "notes_on_the_results": {"notes": ["Relaxing moves the nearest atoms: 8 In by 0.06 Å inwards on average; 3 Pd by 0.01 Å outwards on average.", "A learned potential (PET-OMat) gave DFT its first guess, and found no other low minimum by pushing the atoms around this vacancy."]}, "run_times": {"this_property": ["The learned potential PET-OMat, relaxations of a supercell with a vacancy (49 atoms, 1 defect position): 30 s on 16 vCPUs (AMD EPYC).", "r²SCAN relaxation in a fixed cell, 2 runs (3×3×3 k-mesh): 5.5 min (50 atoms, 4 steps) and 6.7 min (49 atoms, 5 steps) on 16 vCPUs (AMD EPYC).", "r²SCAN single point, 5 runs: from 18 s (5 atoms, 1,500 k-points) to 12 min (49 atoms, 150 k-points) on 16 vCPUs, summing to 25 min.", "r²SCAN single point (5 atoms, 270 k-points): 13 s on 4 vCPUs (Intel Xeon).", "Together these used 10 vCPU-hours.", "Its runs, timed or not, include those on the perfect crystal, but not any shared ones behind its element's energy."]}}